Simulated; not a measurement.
{"formula": "TaV2Ga2", "space_group": "C2/m", "property": "Bader charges", "method": {"name": "r²SCAN, with Bader's analysis of the density", "program": "our DFT code", "known_error": "In our tests on over 100 crystals, our DFT code's and VASP's mean charges of an element differed by 0.01 e in the median, and by about 0.3 e at most, in perchlorates, where our DFT code's match a calculation with all the electrons."}, "notes": ["A Bader charge is not an oxidation state: in a salt it's usually smaller, and in an alloy it also counts how the atoms share the space.", "Our own script averages the atoms' charges, and gives any maximum of the density on a bond between two like atoms of a non-metal or metalloid to those atoms.", "Electrons between the atoms, as in an electride, count as an atom's unless the density has a maximum there.", "The values leave out spin–orbit coupling."], "structure": {"cell": {"a": 8.975, "b": 3.417, "c": 6.569, "beta": 132.66}, "sites": [["Ta", "2a", 0, 0, 0], ["V", "4i", 0.4001, 0, 0.6133], ["Ga", "4i", 0.1853, 0, 0.7724]], "relaxed_in": "r²SCAN", "starting_structure": "a calculated one from the Alexandria database"}, "values": {"mean_charges_e": {"Ta": 0.27, "V": 0.51, "Ga": -0.65}, "mean_basin_volumes_Å3": {"Ta": 17.0, "V": 12.1, "Ga": 16.4}}, "ground_state": {"method": "r²SCAN", "program": "our DFT code", "energy_above_hull_meV_per_atom": 101, "magnetic_order": "none"}, "run_times": {"this_property": ["Our DFT code, r²SCAN single point with Bader charges (5 atoms, 1,296 k-points): 39 s on 4 vCPUs (Intel Xeon)."]}}